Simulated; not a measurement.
{"formula": "RbCdZrF7", "space_group": "Cmcm", "property": "elastic stiffness", "method": {"name": "r²SCAN, from the stresses under small strains with the atoms relaxed, at 0 K", "program": "dft", "known_error": "In our tests of r²SCAN on semiconductors and insulators without moments, the bulk modulus was typically 6% from the measured one (167 crystals), and the shear modulus 4%, mostly too high (57)."}, "notes": ["The remaining notes are on the crystal's structure and ground state.", "The gap of a halide in r²SCAN is typically 25 to 35% too narrow, by our tests."], "caution": "Some of these results are doubtful; see the notes after them.", "values": {"bulk_modulus_GPa": null, "shear_modulus_GPa": null, "young_modulus_GPa": null, "poisson_ratio": null, "elastically_stable": null, "elastic_constants_GPa": null, "density_g_per_cm3": 4.35}, "structure": {"cell": {"a": 6.825, "b": 11.088, "c": 8.524}, "sites": [["Rb", "4a", 0, 0, 0], ["Cd", "4c", 0, 0.3082, 0.25], ["Zr", "4c", 0, 0.6939, 0.25], ["F", "4c", 0, 0.51, 0.25], ["F", "8f", 0, 0.2948, 0.5132], ["F", "8g", 0.1775, 0.8498, 0.25], ["F", "8g", 0.2047, 0.1419, 0.25]], "relaxed_in": "r²SCAN", "starting_structure": "a calculated one from the Materials Project"}, "ground_state": {"method": "r²SCAN", "program": "dft", "energy_above_hull_meV_per_atom": 2, "magnetic_order": "none"}, "notes_on_the_results": {"notes": ["A strain of about 1% moves atoms by up to 0.40 Å, too far for the stresses to be taken as linear in it, so there are no reliable elastic constants. The crystal is very soft along that motion, or unstable. Atoms of the site F1, counting that element's sites in the structure's order, move furthest, one of them roughly along c, under the strain ε₁ = −1%, ε₄ = −1.5% (x along a and y in the plane of a and b).", "A linear fit to the stresses all the same gives, in GPa, C₁₁ = 124, C₁₂ = 29.5, C₁₃ = 17.8, C₂₂ = 88.5, C₂₃ = 27.0, C₃₃ = 149, C₄₄ = 9.1, C₅₅ = 11.9, C₆₆ = 20.8 (atoms relaxed under strains of about 1%, x along a and y in the plane of a and b). Hill's mean of those gives a bulk modulus of 55.9 GPa and a shear modulus of 22.4 GPa. These numbers may be far off, and don't count as results."]}, "run_times": {"this_property": ["r²SCAN relaxation in a fixed cell for the elastic constants, 6 runs (20 atoms, 60 k-points): from 16 s (4 steps) to 33 s (8 steps) on 16 vCPUs (AMD EPYC), summing to 2.2 min."]}}